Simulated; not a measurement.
{"series": "Responses to fields and strains: Hf0.5Zr0.5O2 with n Ga on cation sites and n P on cation sites, in a cell of 32 formula units, stress-free", "what_changes": "the number n", "about": "These values are gathered from the members' own records, and the series may have further members that aren't given here. A pair of members is compared in the methods that have both. The methods disagree on it if two put it in opposite orders, each by more than any stated margin, and it's otherwise too close to tell if one is within that margin. Signs are counted likewise. A percentage is null where the mean size is within the margin. Agreement between methods doesn't show that they're right.", "quantities": [{"quantity": "the polar phase's mean static permittivity", "methods_and_checks": ["DFT, for one domain at 0 K, from structures that the learned potential PET-MAD proposed. Each functional has its own relaxations. Against measurements, the static permittivity of stress-free cells in r²SCAN+rVV10 had errors of −31 to +145% (8 values) in HfO2 and its alloys and −11 to +27% (6 values) in ZrO2 and its alloys."], "members": [{"member": "n = 0 (Hf16Zr16O64)", "r²SCAN+rVV10": 22.9, "r²SCAN": 23.6, "PBEsol": 24.2, "LDA": 22.7, "HSE06": 22.7}, {"member": "n = 1 (Hf15Zr15GaPO64)", "r²SCAN+rVV10": 23.8, "r²SCAN": 25.1, "PBEsol": 25.1, "LDA": 23.5, "HSE06": 24.6}, {"member": "n = 2 (Hf14Zr14Ga2P2O64)", "r²SCAN+rVV10": 24.0, "r²SCAN": 26.1, "PBEsol": 25.2, "LDA": 23.3, "HSE06": 23.5}, {"member": "n = 3 (Hf13Zr13Ga3P3O64)", "note": "No value in r²SCAN+rVV10. It relaxed to a structure nearer to the tetragonal phase."}], "agreement": {"margin": 0.2, "all methods": {"on_each_member's_sign": {"agree": 3, "disagree": 0}, "on_each_pair's_order": {"agree": 2, "disagree": 1}}, "r²SCAN against r²SCAN+rVV10": {"on_each_member's_sign": {"agree": 3, "disagree": 0}, "on_each_pair's_order": {"agree": 2, "disagree": 0, "too_close_to_tell": 1}, "mean_difference": 1.37, "mean_absolute_difference_as_percent_of_the_mean_size": 5.8, "mean_absolute_difference_in_changes_between_members_as_percent_of_their_mean_size": 127.3}, "PBEsol against r²SCAN+rVV10": {"on_each_member's_sign": {"agree": 3, "disagree": 0}, "on_each_pair's_order": {"agree": 2, "disagree": 0, "too_close_to_tell": 1}, "mean_difference": 1.27, "mean_absolute_difference_as_percent_of_the_mean_size": 5.4, "mean_absolute_difference_in_changes_between_members_as_percent_of_their_mean_size": 9.1}, "LDA against r²SCAN+rVV10": {"on_each_member's_sign": {"agree": 3, "disagree": 0}, "on_each_pair's_order": {"agree": 2, "disagree": 0, "too_close_to_tell": 1}, "mean_difference": -0.4, "mean_absolute_difference_as_percent_of_the_mean_size": 1.7, "mean_absolute_difference_in_changes_between_members_as_percent_of_their_mean_size": 45.5}, "HSE06 against r²SCAN+rVV10": {"on_each_member's_sign": {"agree": 3, "disagree": 0}, "on_each_pair's_order": {"agree": 2, "disagree": 0, "too_close_to_tell": 1}, "mean_difference": 0.0333, "mean_absolute_difference_as_percent_of_the_mean_size": 2.1, "mean_absolute_difference_in_changes_between_members_as_percent_of_their_mean_size": 118.2}}}, {"quantity": "the polar phase's e33, in C/m²", "methods_and_checks": ["DFT, for one domain at 0 K, from structures that the learned potential PET-MAD proposed. Each functional has its own relaxations. Signs are for an axis along the polarisation, as counted from the fluorite structure. This quantity wasn't checked against measurements in HfO2 or ZrO2."], "members": [{"member": "n = 0 (Hf16Zr16O64)", "r²SCAN+rVV10": -1.52, "r²SCAN": -1.37, "PBEsol": -1.44, "LDA": -1.61, "HSE06": -1.35}, {"member": "n = 1 (Hf15Zr15GaPO64)", "r²SCAN+rVV10": -1.54, "r²SCAN": -1.54, "PBEsol": -1.42, "LDA": -1.56, "HSE06": -1.6}, {"member": "n = 2 (Hf14Zr14Ga2P2O64)", "r²SCAN+rVV10": -0.78, "r²SCAN": -1.27, "PBEsol": -0.58, "LDA": -0.78, "HSE06": -0.83}, {"member": "n = 3 (Hf13Zr13Ga3P3O64)", "note": "No value in r²SCAN+rVV10. It relaxed to a structure nearer to the tetragonal phase."}], "agreement": {"margin": 0.015, "all methods": {"on_each_member's_sign": {"agree": 3, "disagree": 0}, "on_each_pair's_order": {"agree": 2, "disagree": 1}}, "r²SCAN against r²SCAN+rVV10": {"on_each_member's_sign": {"agree": 3, "disagree": 0}, "on_each_pair's_order": {"agree": 3, "disagree": 0}, "mean_difference": -0.113, "mean_absolute_difference_as_percent_of_the_mean_size": 16.7, "mean_absolute_difference_in_changes_between_members_as_percent_of_their_mean_size": 84.2}, "PBEsol against r²SCAN+rVV10": {"on_each_member's_sign": {"agree": 3, "disagree": 0}, "on_each_pair's_order": {"agree": 2, "disagree": 1}, "mean_difference": 0.133, "mean_absolute_difference_as_percent_of_the_mean_size": 10.4, "mean_absolute_difference_in_changes_between_members_as_percent_of_their_mean_size": 15.8}, "LDA against r²SCAN+rVV10": {"on_each_member's_sign": {"agree": 3, "disagree": 0}, "on_each_pair's_order": {"agree": 2, "disagree": 1}, "mean_difference": -0.0367, "mean_absolute_difference_as_percent_of_the_mean_size": 2.9, "mean_absolute_difference_in_changes_between_members_as_percent_of_their_mean_size": 11.8}, "HSE06 against r²SCAN+rVV10": {"on_each_member's_sign": {"agree": 3, "disagree": 0}, "on_each_pair's_order": {"agree": 3, "disagree": 0}, "mean_difference": 0.02, "mean_absolute_difference_as_percent_of_the_mean_size": 7.3, "mean_absolute_difference_in_changes_between_members_as_percent_of_their_mean_size": 30.3}}}, {"quantity": "the polar phase's d33 with its plane clamped, in pm/V", "methods_and_checks": ["DFT, for one domain at 0 K, from structures that the learned potential PET-MAD proposed. Each functional has its own relaxations. Signs are for an axis along the polarisation, as counted from the fluorite structure. This quantity wasn't checked against measurements in HfO2 or ZrO2."], "members": [{"member": "n = 0 (Hf16Zr16O64)", "r²SCAN+rVV10": -3.88, "r²SCAN": -3.48, "PBEsol": -3.82, "LDA": -4.16, "HSE06": -3.32}, {"member": "n = 1 (Hf15Zr15GaPO64)", "r²SCAN+rVV10": -4.18, "r²SCAN": -4.24, "PBEsol": -4.02, "LDA": -4.25, "HSE06": -4.33}, {"member": "n = 2 (Hf14Zr14Ga2P2O64)", "r²SCAN+rVV10": -2.3, "r²SCAN": -4.15, "PBEsol": -1.8, "LDA": -2.32, "HSE06": -2.43}, {"member": "n = 3 (Hf13Zr13Ga3P3O64)", "note": "No value in r²SCAN+rVV10. It relaxed to a structure nearer to the tetragonal phase."}], "agreement": {"margin": 0.05, "all methods": {"on_each_member's_sign": {"agree": 3, "disagree": 0}, "on_each_pair's_order": {"agree": 2, "disagree": 1}}, "r²SCAN against r²SCAN+rVV10": {"on_each_member's_sign": {"agree": 3, "disagree": 0}, "on_each_pair's_order": {"agree": 2, "disagree": 1}, "mean_difference": -0.503, "mean_absolute_difference_as_percent_of_the_mean_size": 22.3, "mean_absolute_difference_in_changes_between_members_as_percent_of_their_mean_size": 119.7}, "PBEsol against r²SCAN+rVV10": {"on_each_member's_sign": {"agree": 3, "disagree": 0}, "on_each_pair's_order": {"agree": 3, "disagree": 0}, "mean_difference": 0.24, "mean_absolute_difference_as_percent_of_the_mean_size": 6.9, "mean_absolute_difference_in_changes_between_members_as_percent_of_their_mean_size": 23.4}, "LDA against r²SCAN+rVV10": {"on_each_member's_sign": {"agree": 3, "disagree": 0}, "on_each_pair's_order": {"agree": 3, "disagree": 0}, "mean_difference": -0.123, "mean_absolute_difference_as_percent_of_the_mean_size": 3.6, "mean_absolute_difference_in_changes_between_members_as_percent_of_their_mean_size": 13.8}, "HSE06 against r²SCAN+rVV10": {"on_each_member's_sign": {"agree": 3, "disagree": 0}, "on_each_pair's_order": {"agree": 3, "disagree": 0}, "mean_difference": 0.0933, "mean_absolute_difference_as_percent_of_the_mean_size": 8.1, "mean_absolute_difference_in_changes_between_members_as_percent_of_their_mean_size": 37.8}}}, {"quantity": "the tetragonal phase's mean static permittivity", "methods_and_checks": ["DFT, for one domain at 0 K, from structures that the learned potential PET-MAD proposed. Each functional has its own relaxations. Against measurements, the static permittivity of stress-free cells in r²SCAN+rVV10 had errors of −31 to +145% (8 values) in HfO2 and its alloys and −11 to +27% (6 values) in ZrO2 and its alloys."], "members": [{"member": "n = 0 (Hf16Zr16O64)", "r²SCAN+rVV10": 60.2, "r²SCAN": 77.3, "PBEsol": 63.4, "LDA": 46.2, "HSE06": 62.9}, {"member": "n = 1 (Hf15Zr15GaPO64)", "note": "In r²SCAN+rVV10, r²SCAN, PBEsol and HSE06 the tetragonal cell has distorted with the cell's own period, and only 57 to 73% of the Hf and Zr that could have eight bonds keep them. That can halve its permittivity. The other methods are in a less distorted form. The tetragonal phase's ions don't respond linearly to fields of ±1 MV/cm in r²SCAN+rVV10, so its linear values may hold only for much smaller ones.", "r²SCAN+rVV10": 44.0, "r²SCAN": 40.2, "PBEsol": 40.6, "LDA": 42.2, "HSE06": 36.6}, {"member": "n = 2 (Hf14Zr14Ga2P2O64)", "note": "In every method the tetragonal cell has distorted with the cell's own period, and only 43 to 50% of the Hf and Zr that could have eight bonds keep them. That can halve its permittivity.", "r²SCAN+rVV10": 29.1, "r²SCAN": 29.0, "PBEsol": 31.1, "LDA": 31.8, "HSE06": 28.1}, {"member": "n = 3 (Hf13Zr13Ga3P3O64)", "note": "In every method the tetragonal cell has distorted with the cell's own period, and only 50 to 54% of the Hf and Zr that could have eight bonds keep them. That can halve its permittivity.", "r²SCAN+rVV10": 25.1, "r²SCAN": 28.6, "PBEsol": 27.3, "LDA": 24.8, "HSE06": 28.9}], "agreement": {"margin": 0.5, "all methods": {"on_each_member's_sign": {"agree": 4, "disagree": 0}, "on_each_pair's_order": {"agree": 5, "disagree": 1}}, "r²SCAN against r²SCAN+rVV10": {"on_each_member's_sign": {"agree": 4, "disagree": 0}, "on_each_pair's_order": {"agree": 5, "disagree": 0, "too_close_to_tell": 1}, "mean_difference": 4.17, "mean_absolute_difference_as_percent_of_the_mean_size": 15.5, "mean_absolute_difference_in_changes_between_members_as_percent_of_their_mean_size": 55.2}, "PBEsol against r²SCAN+rVV10": {"on_each_member's_sign": {"agree": 4, "disagree": 0}, "on_each_pair's_order": {"agree": 6, "disagree": 0}, "mean_difference": 1.0, "mean_absolute_difference_as_percent_of_the_mean_size": 6.8, "mean_absolute_difference_in_changes_between_members_as_percent_of_their_mean_size": 16.6}, "LDA against r²SCAN+rVV10": {"on_each_member's_sign": {"agree": 4, "disagree": 0}, "on_each_pair's_order": {"agree": 6, "disagree": 0}, "mean_difference": -3.35, "mean_absolute_difference_as_percent_of_the_mean_size": 11.9, "mean_absolute_difference_in_changes_between_members_as_percent_of_their_mean_size": 42.9}, "HSE06 against r²SCAN+rVV10": {"on_each_member's_sign": {"agree": 4, "disagree": 0}, "on_each_pair's_order": {"agree": 5, "disagree": 1}, "mean_difference": -0.475, "mean_absolute_difference_as_percent_of_the_mean_size": 9.4, "mean_absolute_difference_in_changes_between_members_as_percent_of_their_mean_size": 31.0}}}, {"quantity": "the monoclinic phase's mean static permittivity", "methods_and_checks": ["DFT, for one domain at 0 K, from structures that the learned potential PET-MAD proposed. Each functional has its own relaxations. Against measurements, the static permittivity of stress-free cells in r²SCAN+rVV10 had errors of −31 to +145% (8 values) in HfO2 and its alloys and −11 to +27% (6 values) in ZrO2 and its alloys."], "members": [{"member": "n = 0 (Hf16Zr16O64)", "r²SCAN+rVV10": 18.5, "r²SCAN": 18.8, "PBEsol": 19.4, "LDA": 18.5, "HSE06": 18.1}, {"member": "n = 1 (Hf15Zr15GaPO64)", "r²SCAN+rVV10": 18.5, "r²SCAN": 19.0, "PBEsol": 19.3, "LDA": 18.2, "HSE06": 18.4}, {"member": "n = 2 (Hf14Zr14Ga2P2O64)", "r²SCAN+rVV10": 19.9, "r²SCAN": 20.2, "PBEsol": 19.9, "LDA": 18.6, "HSE06": 19.7}, {"member": "n = 3 (Hf13Zr13Ga3P3O64)", "r²SCAN+rVV10": 17.9, "r²SCAN": 18.5, "PBEsol": 18.7, "LDA": 17.6, "HSE06": 18.1}], "agreement": {"margin": 0.2, "all methods": {"on_each_member's_sign": {"agree": 4, "disagree": 0}, "on_each_pair's_order": {"agree": 3, "disagree": 1, "too_close_to_tell": 2}}, "r²SCAN against r²SCAN+rVV10": {"on_each_member's_sign": {"agree": 4, "disagree": 0}, "on_each_pair's_order": {"agree": 5, "disagree": 0, "too_close_to_tell": 1}, "mean_difference": 0.425, "mean_absolute_difference_as_percent_of_the_mean_size": 2.3, "mean_absolute_difference_in_changes_between_members_as_percent_of_their_mean_size": 18.3}, "PBEsol against r²SCAN+rVV10": {"on_each_member's_sign": {"agree": 4, "disagree": 0}, "on_each_pair's_order": {"agree": 5, "disagree": 0, "too_close_to_tell": 1}, "mean_difference": 0.625, "mean_absolute_difference_as_percent_of_the_mean_size": 3.3, "mean_absolute_difference_in_changes_between_members_as_percent_of_their_mean_size": 45.0}, "LDA against r²SCAN+rVV10": {"on_each_member's_sign": {"agree": 4, "disagree": 0}, "on_each_pair's_order": {"agree": 4, "disagree": 0, "too_close_to_tell": 2}, "mean_difference": -0.475, "mean_absolute_difference_as_percent_of_the_mean_size": 2.5, "mean_absolute_difference_in_changes_between_members_as_percent_of_their_mean_size": 65.0}, "HSE06 against r²SCAN+rVV10": {"on_each_member's_sign": {"agree": 4, "disagree": 0}, "on_each_pair's_order": {"agree": 4, "disagree": 0, "too_close_to_tell": 2}, "mean_difference": -0.125, "mean_absolute_difference_as_percent_of_the_mean_size": 1.2, "mean_absolute_difference_in_changes_between_members_as_percent_of_their_mean_size": 31.7}}}]}